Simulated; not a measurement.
{"material": "amorphous Si₆₁La₃₉ oxide", "family": "optical oxide films and glasses", "design": {"base": "Si", "second": "La", "second_percent": 39, "third": null, "third_percent": 0, "fourth": null, "fourth_percent": 0}, "nominal_atomic_percent": {"La": 13.9, "O": 64.35, "Si": 21.75}, "method": "One cell of this glass, which learned potentials quenched from the melt and DFT then relaxed. One cell's values scatter about the glass's. Springs kept the hot anions from pairing. So fast a quench leaves more disorder than a real glass has, and the composition may really crystallise or unmix. VASP then calculated the cells in r²SCAN+rVV10 at one k-point, without spin. A learned potential proposes how the ions follow a strain or a field, and directions in which it slides are pinned. That can leave one cell's modulus a fifth too high. The moduli are Voigt's averages, an upper bound. Neighbours are counted within 1.32 times the cation's usual distance to its three nearest anions, and their means are over the cations. The mean bond length averages each kind of bond's median. The formation energy is from the elements' crystals and molecules, with no correction. The electrons' responses are plain r²SCAN's. The spectrum is of independent electrons on a finer mesh, with the empty bands raised by HSE06's shift. Tauc's line is fitted where α is 30,000 to 200,000 per cm, and no gap is given where it ends well below the cells' lowest transitions. The index is at 633 nm, from ε∞ in a finite field, with that spectrum's dispersion.", "check_against_measurements": {"summary": "Against measurements on dense films and bulk glasses of oxides and oxynitrides, this method's mean error, and its root-mean-square error in a change, were: density 1% low and 5% (45 cases); Young's modulus 18% low and 21% (29 cases); index 1% high and 3% (34 cases); dielectric constant κ 3% low and 37% (76 cases); Tauc gap 13% low and 23% (31 cases, and 1 with no value). Over amorphous materials of all sorts, they were 1% high and 2% for 50 bond lengths, and 1% high and 13% for 53 coordination numbers. No formation energy or thermal conductivity was compared.", "properties": {"density": {"bar": "met", "least_change_taken_as_resolved": "12%"}, "Young's modulus": {"bar": "missed, with an error in a change of 21% (23% among films), against a bar of 11% and 64% for predicting no change", "least_change_taken_as_resolved": "26%"}, "refractive index": {"bar": "missed, with an error in a change of 4.1% among films, against a bar of 3.5% and 19% for predicting no change", "least_change_taken_as_resolved": "7%"}, "dielectric constant κ": {"bar": "missed, with an error in a change of 37% (45% among films), against a bar of 15% and 90% for predicting no change", "least_change_taken_as_resolved": "57%"}, "Tauc gap": {"bar": "missed, with an error in a change of 23%, against a bar of 9% and 39% for predicting no change", "least_change_taken_as_resolved": "26%"}, "mean bond length": {"bar": "missed, with an error in a change of 2.7% among films, against a bar of 2% and 22% for predicting no change", "least_change_taken_as_resolved": "4%"}, "mean coordination number": {"bar": "missed, with an error in a change of 13% (15% among films), against a bar of 10% and 69% for predicting no change", "least_change_taken_as_resolved": "17%"}}}, "known_limit": "In the comparison with measurements, five of nine films with much La or Zr had a calculated κ of 1.6 to 1.8 times the measured one, though two of LaLuO₃ had a third too little. So a rise in κ that comes from adding either may not be real.", "atoms_in_the_cell": {"La": 14, "O": 65, "Si": 22}, "density_g_per_cm3": 4.017, "youngs_modulus_gpa": 77.343, "mean_coordination": 5.361, "mean_bond_length_angstrom": 2.112, "formation_energy_ev_per_atom": -3.312, "bulk_modulus_gpa": 56.508, "shear_modulus_gpa": 30.405, "failures": [], "structure_from_the_learned_potential": {"cubic_cell_side_angstrom": 11.405, "positions_angstrom": {"La": [[4.268, 1.275, 6.336], [3.354, 0.026, 2.327], [0.57, 10.364, 8.335], [7.596, 6.908, 2.035], [5.626, 8.449, 8.467], [4.474, 6.241, 4.018], [1.842, 7.195, 6.698], [6.397, 10.134, 4.565], [8.708, 3.566, 1.328], [9.277, 2.103, 8.277], [6.363, 0.633, 0.042], [9.471, 6.788, 8.491], [7.845, 4.48, 5.406], [10.327, 0.821, 2.987]], "O": [[9.158, 5.519, 3.554], [5.816, 3.651, 9.613], [10.75, 8.807, 6.557], [1.684, 9.28, 2.397], [6.851, 8.573, 6.377], [3.873, 8.023, 5.433], [3.071, 5.311, 5.846], [10.885, 7.92, 1.714], [0.601, 1.982, 4.939], [3.048, 6.923, 2.304], [4.427, 1.44, 9.033], [4.352, 6.371, 7.86], [6.419, 8.374, 0.525], [11.125, 7.148, 4.625], [8.789, 8.495, 4.611], [8.668, 6.568, 6.379], [0.361, 3.165, 7.268], [2.113, 9.578, 6.441], [9.449, 4.301, 7.353], [4.097, 4.611, 0.845], [6.095, 5.034, 2.527], [5.586, 4.759, 5.941], [5.14, 10.472, 9.814], [9.602, 5.683, 0.952], [1.591, 7.933, 8.906], [4.051, 3.601, 7.673], [6.112, 1.068, 4.783], [10.567, 0.655, 9.919], [10.972, 9.609, 3.877], [6.189, 2.8, 1.062], [10.283, 9.068, 9.427], [2.456, 10.951, 9.472], [8.214, 2.581, 3.7], [0.315, 5.499, 2.76], [1.341, 1.028, 2.74], [2.091, 1.134, 6.971], [2.553, 5.931, 10.425], [8.456, 0.073, 4.435], [6.917, 6.665, 4.493], [8.669, 10.392, 11.19], [8.43, 3.775, 10.208], [3.3, 1.754, 4.29], [8.025, 1.01, 9.877], [1.46, 4.252, 0.675], [10.951, 4.626, 5.195], [11.398, 6.683, 10.669], [4.724, 10.243, 6.748], [7.97, 2.127, 6.264], [1.901, 8.172, 0.122], [3.955, 0.646, 0.083], [6.656, 5.19, 0.115], [10.893, 3.088, 2.077], [9.057, 7.803, 11.271], [7.292, 5.901, 8.999], [0.115, 5.814, 7.551], [10.873, 0.755, 7.022], [3.928, 9.22, 1.26], [10.916, 10.598, 1.525], [3.878, 10.461, 4.405], [5.765, 8.322, 2.992], [5.878, 10.688, 1.981], [3.161, 3.431, 10.179], [9.055, 1.266, 0.853], [1.899, 3.58, 3.162], [7.762, 8.718, 9.185]], "Si": [[7.756, 7.56, 5.531], [7.1, 4.659, 9.973], [10.97, 4.509, 6.821], [8.903, 9.103, 10.246], [10.406, 8.578, 5.031], [5.534, 9.126, 1.595], [9.283, 0.483, 10.837], [1.534, 7.192, 10.307], [10.692, 5.709, 3.987], [0.754, 4.078, 2.123], [4.308, 5.077, 6.895], [2.644, 8.232, 1.546], [4.367, 3.07, 9.18], [3.855, 0.067, 9.947], [5.658, 4.314, 1.139], [0.675, 1.71, 6.561], [1.818, 2.123, 3.847], [2.808, 4.576, 11.263], [10.356, 6.997, 0.472], [0.038, 9.341, 2.309], [7.701, 1.469, 4.791], [3.567, 9.587, 5.753]]}}, "structure_relaxed_by_dft": {"cubic_cell_side_angstrom": 11.419, "positions_angstrom": {"La": [[4.277, 1.3, 6.342], [3.358, 0.027, 2.316], [0.566, 10.38, 8.351], [7.602, 6.915, 2.038], [5.629, 8.486, 8.451], [4.498, 6.262, 4.044], [1.826, 7.225, 6.684], [6.399, 10.154, 4.565], [8.712, 3.564, 1.337], [9.288, 2.1, 8.282], [6.376, 0.634, 0.041], [9.481, 6.791, 8.515], [7.856, 4.496, 5.407], [10.349, 0.808, 2.969]], "O": [[9.158, 5.549, 3.557], [5.818, 3.646, 9.632], [10.786, 8.834, 6.55], [1.684, 9.284, 2.389], [6.871, 8.605, 6.371], [3.898, 8.054, 5.453], [3.082, 5.351, 5.875], [10.893, 7.921, 1.719], [0.595, 1.982, 4.945], [3.059, 6.93, 2.33], [4.432, 1.44, 9.039], [4.392, 6.392, 7.893], [6.452, 8.4, 0.542], [11.138, 7.164, 4.62], [8.805, 8.509, 4.601], [8.68, 6.591, 6.394], [0.352, 3.173, 7.27], [2.12, 9.604, 6.452], [9.451, 4.304, 7.36], [4.1, 4.61, 0.849], [6.103, 5.046, 2.542], [5.6, 4.769, 5.965], [5.151, 10.484, 9.821], [9.599, 5.686, 0.955], [1.589, 7.927, 8.911], [4.058, 3.619, 7.692], [6.123, 1.075, 4.781], [10.583, 0.647, 9.931], [10.987, 9.63, 3.862], [6.175, 2.789, 1.085], [10.287, 9.072, 9.44], [2.461, 10.955, 9.485], [8.229, 2.606, 3.701], [0.301, 5.505, 2.753], [1.351, 1.028, 2.749], [2.099, 1.149, 6.977], [2.552, 5.921, 10.436], [8.47, 0.086, 4.417], [6.924, 6.676, 4.506], [8.675, 10.395, 11.208], [8.43, 3.732, 10.245], [3.307, 1.779, 4.303], [8.033, 0.981, 9.874], [1.458, 4.239, 0.678], [10.951, 4.636, 5.195], [11.414, 6.684, 10.692], [4.739, 10.29, 6.737], [7.979, 2.136, 6.264], [1.927, 8.166, 0.119], [3.972, 0.643, 0.078], [6.669, 5.171, 0.129], [10.901, 3.081, 2.088], [9.069, 7.805, 11.287], [7.331, 5.875, 9.025], [0.108, 5.831, 7.548], [10.886, 0.758, 7.04], [3.942, 9.228, 1.281], [10.926, 10.602, 1.497], [3.878, 10.483, 4.397], [5.781, 8.337, 3.008], [5.885, 10.71, 1.994], [3.159, 3.418, 10.198], [9.048, 1.259, 0.848], [1.885, 3.589, 3.178], [7.764, 8.712, 9.205]], "Si": [[7.774, 7.579, 5.533], [7.112, 4.639, 10.003], [10.974, 4.517, 6.825], [8.905, 9.105, 10.264], [10.425, 8.603, 5.024], [5.55, 9.144, 1.609], [9.295, 0.469, 10.848], [1.536, 7.188, 10.319], [10.697, 5.722, 3.986], [0.748, 4.08, 2.125], [4.324, 5.101, 6.923], [2.656, 8.234, 1.554], [4.366, 3.07, 9.197], [3.863, 0.065, 9.953], [5.658, 4.313, 1.16], [0.674, 1.715, 6.571], [1.818, 2.128, 3.859], [2.807, 4.568, 11.28], [10.364, 6.996, 0.477], [0.039, 9.348, 2.294], [7.712, 1.483, 4.784], [3.574, 9.62, 5.758]]}}, "run_times": ["melt and quench on the learned potential PET-MAD-S 1.6, 6 runs (101 atoms): 4,089 to 7,186 s each on 4 vCPUs (AMD EPYC, Intel Xeon).", "r²SCAN+rVV10 relaxation in VASP, 6 runs (101 atoms): 298 to 804 s each on 16 vCPUs (Intel Xeon).", "r²SCAN response to a field in VASP, 4 runs (101 atoms): 1,411 to 2,591 s each on 16 vCPUs (AMD EPYC, Intel Xeon).", "r²SCAN+rVV10 force constants in VASP, 4 runs (101 atoms): 928 to 1,585 s each on 16 vCPUs (AMD EPYC, Intel Xeon).", "r²SCAN+rVV10 elastic constants in VASP, 6 runs (101 atoms): 877 to 2,044 s each on 16 vCPUs (AMD EPYC, Intel Xeon).", "HSE06 levels in VASP, 4 runs (101 atoms): 249 to 333 s each on 16 vCPUs (AMD EPYC, Intel Xeon).", "r²SCAN optical spectrum in VASP, 4 runs (101 atoms): 681 to 1,218 s each on 16 vCPUs (AMD EPYC)."]}